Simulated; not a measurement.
{"molecule": "Ti(OMe)3", "what": "The cross section and rate for the ionisation of trimethoxotitanium by electrons, with its polarisability, in the gas", "formula": "C3H9O3Ti", "ligands": {"OMe": "methoxo"}, "about": "Each species is calculated as one molecule in vacuum, in its lowest form found. Molecules are chosen to fill series, and some have never been made.", "series": ["The ions of M(OMe)3, in the gas", "The ions of Ti(OMe)2X, in the gas", "The ions of TiX3, in the gas", "The ions of TiCl₃₋ₙ(OMe)ₙ, in the gas", "The ions of Ti(OMe)ₙ, in the gas"], "method": {"structure": "The lowest form found of the neutral, a doublet, from starts that the learned potential OrbMol-v2 proposed. It was relaxed in ωB97X-D3(BJ), in PySCF.", "cross_section": "The binary-encounter-Bethe (BEB) model of Kim and Rudd (Phys. Rev. A 50, 3954), a formula with no fitted constant, on the binding and kinetic energies of Hartree–Fock orbitals from PySCF 2.15.1. Those are in def2-TZVP. The level with the largest share (97%) of the orbital that ωB97X-D3(BJ)'s ion lacks is moved to ωB97M-V's vertical ionisation energy, as is any that lies above that, and the others keep Hartree–Fock's energies, which are often too deep. The rates depend strongly on those levels, so they're rougher than the peak. It's the total over all the ions that a collision gives, but leaves out excitation followed by autoionisation. Orbitals of like energies are listed together. Atoms beyond Ne have that basis uncontracted, and SBKJC core potentials, after Huo and Kim (Chem. Phys. Lett. 319, 576). Ionisation from those cores is left out.", "on_G₀W₀'s_levels": "The same sum, on ωB97X-D3(BJ)'s orbitals in that basis, with their binding energies from PySCF's G₀W₀ (density-fitted, by analytic continuation), and with no level moved. Each estimates a band of the photoelectron spectrum, without spin–orbit coupling, though beyond about 20 eV a real band often breaks up into satellites. Levels that DFT puts deeper than 40 eV only keep DFT's energies, and are marked so. A level's make-up is Löwdin's, in the free atoms' orbitals. Each spin has levels of its own, which only roughly stand for the ion's multiplets.", "dipole_and_polarisability": "ωB97M-V without its VV10 term, in PySCF, with all electrons in x2c-TZVPPall and diffuse functions. The polarisability is the electronic part alone, from the dipole in small static fields."}, "checks_against_measurements": ["On 1 measured peak cross section of a transition metal's compound, BEB on Hartree–Fock's levels is off by 0.30 Å² (2.0%), but that is too few to judge. BEB on G₀W₀'s levels is off by 9.7%.", "The rates, and the cross sections away from the peak, aren't checked.", "On 23 measured first photoelectron bands of transition metals' compounds (mostly closed shells), G₀W₀ is off by a mean of 0.25 eV (2.6%) and at most 0.7 eV, which passes the limit of 5% that was set beforehand. Their deeper levels aren't checked.", "On 16 measured polarisabilities (of hydrides, halides, three metallocenes and OsO4), ωB97M-V is off by a mean of 0.31 Å³ (3.6%), which passes the limit of 6% that was set beforehand, as do its trends. It had no case like this one, so this counts as unchecked."], "doubts": ["Some of these results are doubtful; see the notes after them."], "vertical_ionisation_energy_eV": {"ωB97M-V": 7.06, "PBE0-D3(BJ)": 6.89, "r²SCAN-D4": 6.6, "B2GP-PLYP-D3(BJ)": 6.64, "CCSD(T)": 6.8}, "Hartree–Fock_orbitals_[binding_eV,kinetic_eV,electrons]": [[10.9, 94.7, 1, "moved to the ionisation energy"], [11.3, 55.0, 2], [11.7, 50.4, 4], [12.0, 49.6, 6], [16.3, 46.3, 4], [16.4, 34.1, 8], [16.7, 44.4, 4], [17.1, 53.1, 2], [24.4, 44.3, 6], [35.3, 71.9, 6], [48.3, 66.5, 1], [50.0, 64.4, 2], [51.5, 65.3, 3], [79.7, 37.2, 1], [81.5, 37.3, 1], [306.6, 436.1, 6], [558.4, 794.4, 6]], "BEB_cross_section_Å²": {"8 eV": 0.0611, "10 eV": 0.196, "12 eV": 0.403, "15 eV": 1.77, "20 eV": 4.82, "30 eV": 9.94, "50 eV": 14.6, "70 eV": 16.1, "100 eV": 16.2, "200 eV": 13.5, "500 eV": 8.28, "1000 eV": 5.11}, "its_peak": {"eV": 86, "Å²": 16.3}, "BEB_rate_coefficient_for_Maxwellian_electrons_m³_per_s": {"kT = 2 eV": {"value": 3.7e-16, "with_the_methods'_highest_and_lowest_ionisation_energies": [3.7e-16, 4.5e-16]}, "kT = 3 eV": {"value": 2.7e-15, "with_the_methods'_highest_and_lowest_ionisation_energies": [2.7e-15, 3e-15]}, "kT = 5 eV": {"value": 1.8e-14, "with_the_methods'_highest_and_lowest_ionisation_energies": [1.8e-14, 1.9e-14]}, "kT = 10 eV": {"value": 9.9e-14, "with_the_methods'_highest_and_lowest_ionisation_energies": [9.9e-14, 1e-13]}}, "on_G₀W₀'s_levels": {"G₀W₀_levels_[binding_eV,kinetic_eV,electrons,make-up]": [[7.1, 87.4, 1, "76% Ti 3d"], [10.0, 58.9, 2, "78% O 2p"], [10.4, 53.7, 2, "74% O 2p"], [10.8, 53.7, 8, "62% O 2p"], [15.2, 32.9, 8, "49% C 2p, 25% H 1s"], [15.2, 46.2, 8, "40% O 2p, 34% C 2p"], [15.5, 54.0, 2, "54% O 2p, 23% C 2p"], [21.8, 46.5, 6, "35% C 2s, 31% H 1s"], [30.0, 71.9, 6, "64% O 2s"], [42.5, 65.7, 1, "100% Ti 3p", "DFT's"], [44.0, 64.4, 5, "96% Ti 3p", "DFT's"], [68.9, 36.8, 2, "97% Ti 3s", "DFT's"], [280.6, 435.6, 6, "99% C 1s", "DFT's"], [522.3, 793.8, 6, "100% O 1s", "DFT's"]], "BEB_cross_section_Å²": {"8 eV": 0.0602, "10 eV": 0.206, "12 eV": 1.05, "15 eV": 2.7, "20 eV": 6.67, "30 eV": 12.4, "50 eV": 17.4, "70 eV": 18.8, "100 eV": 18.7, "200 eV": 15.4, "500 eV": 9.35, "1000 eV": 5.74}, "its_peak": {"eV": 82, "Å²": 19.0}, "BEB_rate_coefficient_for_Maxwellian_electrons_m³_per_s": {"kT = 2 eV": 5.8e-16, "kT = 3 eV": 4.1e-15, "kT = 5 eV": 2.5e-14, "kT = 10 eV": 1.3e-13}, "agreement": "Its first level, at 7.12 eV, is 1% above ωB97M-V's vertical ionisation energy. Its peak is 16% above that on Hartree–Fock's levels, and its rate at kT = 3 eV is 51% above theirs."}, "in_ωB97M-V": {"dipole_moment_D": 0.04, "mean_polarisability_Å³": 13.9}, "atoms_in_ωB97X-D3(BJ)_Å": "Ti 0.000 0.000 0.000; C -2.963 -1.019 0.611; O -1.666 -0.568 0.367; H -2.962 -1.804 1.388; H -3.412 -1.441 -0.306; H -3.605 -0.191 0.960; C 1.348 -0.726 -2.801; O 0.759 -0.405 -1.579; H 0.840 -1.588 -3.268; H 2.414 -0.983 -2.666; H 1.287 0.129 -3.498; C 1.610 1.722 2.153; O 0.909 0.972 1.210; H 1.510 2.801 1.943; H 2.685 1.467 2.136; H 1.225 1.532 3.171", "notes_on_the_results": {"doubts": ["CCSD(T) is unsure, since its triples move it by 0.63 eV for the vertical ionisation energy."]}, "run_times": ["ωB97X-D3(BJ) relaxations of a neutral species, with its vibrations, and its single points in four functionals and with spin–orbit coupling, and its ions at that structure, its Hartree–Fock orbitals and its dipole in small fields, in PySCF (16 atoms): 1,446 s on 8 vCPUs (AMD EPYC).", "ωB97X-D3(BJ) single points of a neutral and its cation, with the neutral's Hartree–Fock orbitals and G0W0 levels, in PySCF (16 atoms): 178 s on 8 vCPUs (AMD EPYC)."]}